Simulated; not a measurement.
{"formula": "CuZn", "space_group": "Pm-3m", "property": "Raman spectrum", "method": {"name": "harmonic modes at Γ, from force constants by perturbation theory in r²SCAN", "program": "The DFT code, with our own scripts for the modes and their symmetries", "known_error": "In our tests on 8 metals, half of 23 measured Raman lines were met within 2.1%, but three were 13 to 15% off."}, "notes": ["The k-points can move a metal's low modes far: in our tests a denser mesh raised one by half in one metal, and made a large imaginary one real in another."], "caution": "The crystal's structure or ground state is in some doubt; see the notes after the results.", "structure": {"cell": {"a": 2.919}, "sites": [["Cu", "1a", 0, 0, 0], ["Zn", "1b", 0.5, 0.5, 0.5]], "relaxed_in": "r²SCAN", "starting_structure": "a measured one from the Crystallography Open Database"}, "values": {"lines_allowed_by_symmetry": 0, "strongest_line_cm-1": null, "strongest_line_percent_of_area": null, "strongest_line_efficiency_1e-9_per_cm_per_sr": 0, "total_efficiency_1e-9_per_cm_per_sr": 0, "lines": [], "optical_modes_by_where_symmetry_allows_them": {"infrared": "T1u"}}, "ground_state": {"method": "r²SCAN", "program": "dft", "energy_above_hull_meV_per_atom": 2, "magnetic_order": "none"}, "notes_on_the_results": {"notes": ["There is no first-order Raman line. Weaker scattering by pairs of phonons isn't calculated.", "A separate calculation of its harmonic spectrum, by frozen waves, found no imaginary mode at its own wavevectors.", "The remaining notes are on the crystal's structure and ground state.", "Learned potentials relaxed some other structures of this formula and put them higher, and DFT didn't calculate them, so one may still be lower."]}, "run_times": {"this_property": ["r²SCAN DFPT Γ-point phonons with their ground state (2 atoms, 8,788 k-points): 31 s on 16 vCPUs (AMD EPYC)."]}}